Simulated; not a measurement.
{"formula": "Ca2Zn7F18", "space_group": "P-1", "property": "electric field gradients and quadrupole couplings", "method": {"name": "r²SCAN", "program": "dft", "known_error": "In our tests on 74 crystals, 83 quadrupole couplings of various elements lay typically 10% from the measured ones, and within 25% four times in five, though small ones can be far off."}, "notes": ["The gradients are for atoms at rest. Vzz is the tensor's principal value of largest size. A coupling is the size of eQVzz/h, for the isotope's tabulated quadrupole moment Q (Stone, IAEA, INDC(NDS)-0833, 2021). A site's number counts its element's sites in the structure's order.", "The remaining notes are on the crystal's structure and ground state.", "The gap of a halide in r²SCAN is typically 25 to 35% too narrow, by our tests."], "caution": "Some of these results are doubtful; see the notes after them.", "structure": {"cell": {"a": 6.643, "b": 7.16, "c": 7.447, "alpha": 92.78, "beta": 96.27, "gamma": 112.72}, "sites": [["Ca", "2i", 0.3408, 0.7614, 0.1357], ["Zn", "1a", 0, 0, 0], ["Zn", "2i", 0.1992, 0.3765, 0.7249], ["Zn", "2i", 0.205, 0.8619, 0.6663], ["Zn", "2i", 0.3818, 0.2947, 0.3711], ["F", "2i", 0.027, 0.2653, 0.9229], ["F", "2i", 0.0754, 0.1341, 0.2616], ["F", "2i", 0.105, 0.7522, 0.4151], ["F", "2i", 0.2019, 0.6428, 0.8272], ["F", "2i", 0.3042, 0.165, 0.619], ["F", "2i", 0.3114, 0.5161, 0.503], ["F", "2i", 0.3123, 0.0368, 0.951], ["F", "2i", 0.4597, 0.4955, 0.1791], ["F", "2i", 0.4712, 0.0694, 0.3131]], "relaxed_in": "r²SCAN", "starting_structure": "a guess, made by putting other elements into another crystal's structure, and relaxing or resizing it with learned potentials"}, "values": {"sites": {"Ca": {"Vzz_1e21_V_per_m2": 1.97, "asymmetry": 0.39, "isotope": "43Ca", "quadrupole_coupling_size_MHz": 1.95, "highest_NQR_line_MHz": 0.411}, "Zn1": {"Vzz_1e21_V_per_m2": -3.76, "asymmetry": 0.9, "Vzz_axis": "towards a neighbouring F", "isotope": "67Zn", "quadrupole_coupling_size_MHz": 11.1, "highest_NQR_line_MHz": 2.99}, "Zn2": {"Vzz_1e21_V_per_m2": 2.81, "asymmetry": 0.85, "Vzz_axis": "at 68° to its shortest bond (to F)", "isotope": "67Zn", "quadrupole_coupling_size_MHz": 8.28, "highest_NQR_line_MHz": 2.24}, "Zn3": {"Vzz_1e21_V_per_m2": 2.19, "asymmetry": 0.55, "Vzz_axis": "at 59° to its shortest bond (to F)", "isotope": "67Zn", "quadrupole_coupling_size_MHz": 6.45, "highest_NQR_line_MHz": 1.84}, "Zn4": {"Vzz_1e21_V_per_m2": 2.97, "asymmetry": 0.72, "Vzz_axis": "at 76° to its shortest bond (to F)", "isotope": "67Zn", "quadrupole_coupling_size_MHz": 8.76, "highest_NQR_line_MHz": 2.43}, "F1": {"Vzz_1e21_V_per_m2": -6.19, "asymmetry": 0.81}, "F2": {"Vzz_1e21_V_per_m2": -8.53, "asymmetry": 0.35}, "F3": {"Vzz_1e21_V_per_m2": 8.55, "asymmetry": 0.83}, "F4": {"Vzz_1e21_V_per_m2": -6.44, "asymmetry": 0.7}, "F5": {"Vzz_1e21_V_per_m2": -5.15, "asymmetry": 0.67}, "F6": {"Vzz_1e21_V_per_m2": -3.9, "asymmetry": 0.44}, "F7": {"Vzz_1e21_V_per_m2": 4.23, "asymmetry": 0.22}, "F8": {"Vzz_1e21_V_per_m2": -6.22, "asymmetry": 0.36}, "F9": {"Vzz_1e21_V_per_m2": -7.46, "asymmetry": 0.76}}}, "ground_state": {"method": "r²SCAN", "program": "dft", "energy_above_hull_meV_per_atom": 61, "magnetic_order": "none"}, "notes_on_the_results": {"notes": ["Where the asymmetry is near 1, Vzz's sign and axis say little."]}, "run_times": {"this_property": ["r²SCAN single point with electric field gradients (27 atoms, 140 k-points): 19 s on 16 vCPUs (AMD EPYC)."]}}